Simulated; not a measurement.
{"step": "O–H → H on another O, sought towards the channel's middle, in a cell of charge +1", "site": "one of the stack's own O atoms", "place": "6.5 Å into the amorphous InGaZnO₄ from interface 2, amorphous InGaZnO₄ over amorphous HfO₂", "stack": "amorphous HfO₂ on amorphous InGaZnO₄", "series": ["a proton's hop in amorphous InGaZnO₄, towards the channel's middle, in a stack of amorphous HfO₂ on amorphous InGaZnO₄, by its depth at interface 2, amorphous InGaZnO₄ over amorphous HfO₂"], "model": "The clean cell has 260 atoms and is 11.0 × 11.0 Å in the plane. It repeats 14 Å of amorphous InGaZnO₄ and 12 Å of amorphous HfO₂, with no vacuum. The periodic stack has 14 Å of amorphous InGaZnO₄ and 12 Å of amorphous HfO₂, with two abrupt interfaces and no hydrogen. Both glasses were melted and quenched together, with walls to keep their cations from mixing, on the learned potential NEP89, and then annealed on the learned potential PET-MAD, while a restraint kept the layers from polarising along the normal. This one was chosen from 8 that r²SCAN relaxed, by their energies, gaps, built-in fields and odd coordinations. r²SCAN aged it by keeping whichever of 280 local disturbances lowered it, and relaxed its atoms and its period at a fixed area. It is one model of many possible local structures.", "method": "Plane-wave PAW DFT in our DFT code, with waves that fade out about a cutoff of 510 eV and end at 561, the one k-point (¼, ¼, ¼) and 0.01 eV of Gaussian smearing. A model of springs sketched routes for this step, with its possible partners and the sides from which they meet. PET-MAD and another learned potential followed those, and proposed 2 routes. The meta-GGA r²SCAN took a single point at each one's top, and relaxed the ends of each, with all atoms free in a fixed lattice. It ran a climbing-image nudged elastic band of five inner images on 1 of them. The screened hybrid HSE06 then relaxed that route's ends and band again. The values in the double range-separated hybrid HISS are single points on HSE06's structures. A charge's periodic images are removed by this study's own solution of Komsa and Pasquarello's model for layered dielectrics. A band edge is the bulk's in the same functional, lined up by the potential in its layer. Every functional's start, top and end were solved with a search for lower electronic states. This is one step at one site of one model, and another mechanism can be lower. The energies have no vibrations, tunnelling or temperature.", "known_errors": "Against 10 measured activation energies of H₂'s reaction with dangling bonds and of the H's loss, with zero-point terms, HSE06 was 0.35 eV off on average (16% of their size). That missed our marks, but beat predicting no change between like cases. The others' mean misses were: HISS 0.36 eV (17%), r²SCAN 0.39 eV (18%). At the Si and Ge of a channel, its barriers counted from H₂ in the gas were on average 0.33 eV too low (21%), and its energies to free an H atom 0.48 eV too high (18%). Some of the measured barriers count from H₂ dissolved in the oxide, which could move that first error by 0.1 eV (6%) either way. Those are all in Si, SiGe, SiC or SiO₂, and no other material's, passivant's or step's energy was checked. In 162 cases drawn at random, a wider search from another seed found a top over 0.1 eV lower in r²SCAN for 11, by up to 1.05 eV (65% of its barrier). In 124 cases, VASP's r²SCAN barrier on the same structures differed by 0.01 eV on average (0.9%).", "conventions": "The reaction energy is the end's less the start's. Each is this route's own local minimum, with the reactants or the products side by side, and their lowest form can lie well under it. Atoms keep their numbers in the clean stack, but for added ones and the site's own H, which follow those, and z runs across the layers. Each near atom is given in one periodic image, so a bond may cross the cell's edge. An IAO charge is an atom's charge in our DFT code's intrinsic atomic orbitals. This thin cell's gap is wider than the bulk's, so it can hold a carrier on atoms that it would leave in a thick layer.", "bonds_in_HSE06": {"broken": ["O253–H261"], "formed": ["O211–H261"]}, "barrier_eV": {"HSE06": 0.38, "HISS": 0.41, "r²SCAN": 0.39}, "reverse_barrier_eV": {"HSE06": 0.79, "HISS": 0.91, "r²SCAN": 0.77}, "reaction_energy_eV": {"HSE06": -0.41, "HISS": -0.49, "r²SCAN": -0.38}, "agreement_of_the_functionals": {"spread_of_the_barrier": "0.03 eV, or 8% of HSE06's barrier", "all_give_the_reaction_energy_one_sign": true}, "paths": {"HSE06": {"distance_along_it_angstrom": [0.0, 0.61, 1.23, 1.86, 2.46, 3.06, 3.8], "uncorrected_energy_eV": [0.0, 0.17, 0.41, -0.23, -0.29, -0.3, -0.39], "lengths_angstrom": {"O211–H261": [2.6, 2.05, 1.37, 0.98, 0.97, 0.96, 0.97], "O253–H261": [0.97, 0.98, 1.14, 1.88, 2.24, 2.53, 3.01]}}, "r²SCAN": {"distance_along_it_angstrom": [0.0, 0.57, 1.22, 1.85, 2.43, 3.13, 3.79], "uncorrected_energy_eV": [0.0, 0.14, 0.42, -0.18, -0.25, -0.28, -0.37], "lengths_angstrom": {"O211–H261": [2.6, 2.1, 1.38, 0.99, 0.97, 0.97, 0.98], "O253–H261": [0.98, 0.99, 1.15, 1.89, 2.24, 2.58, 3.01]}}}, "hydrogen's_vibrations_in_r²SCAN": {"moving_atoms_with_all_others_held": ["H261"], "harmonic_modes_per_cm": {"start": [716, 932, 3493], "top": ["556i", 1289, 1567], "end": [772, 909, 3328]}, "zero_point_energy_to_add_eV": {"barrier": {"H": -0.142, "D": -0.1}, "reverse_barrier": {"H": -0.133, "D": -0.094}, "reaction_energy": {"H": -0.008, "D": -0.006}}}, "rates": {"about": "Estimates as (kT/h) exp(−barrier/kT), with any zero-point term above, and with no entropy or tunnelling. They are for atoms that already lie as at that end, so the supply of a reactant isn't in them. A barrier under 0.15 eV has none, nor has a path with no top between its ends, or an end that is held or that lies over a dip. The isotope ratio is from the harmonic partition functions of the modes above. An error of 0.1 eV is a factor of 18 at 125 °C, and of 6 at 400 °C.", "forward at 125 °C": {"log10_per_second": {"HSE06": 9.9, "HISS": 9.5, "r²SCAN": 9.8}, "spread_in_decades": 0.4, "rate_over_that_with_D_for_every_moving_H": 3.8}, "forward at 400 °C": {"log10_per_second": {"HSE06": 11.4, "HISS": 11.1, "r²SCAN": 11.3}, "spread_in_decades": 0.3, "rate_over_that_with_D_for_every_moving_H": 2.4}, "reverse at 125 °C": {"log10_per_second": {"HSE06": 4.6, "HISS": 3.1, "r²SCAN": 4.9}, "spread_in_decades": 1.8, "rate_over_that_with_D_for_every_moving_H": 3.5}, "reverse at 400 °C": {"log10_per_second": {"HSE06": 8.2, "HISS": 7.3, "r²SCAN": 8.4}, "spread_in_decades": 1.1, "rate_over_that_with_D_for_every_moving_H": 2.3}}, "electrons_in_HSE06": {"gap of amorphous InGaZnO₄, eV": 2.62, "start": {"iao_charges": {"H261": 0.4, "O211": -1.0, "O253": -0.78}}, "top": {"iao_charges": {"H261": 0.37, "O211": -0.99, "O253": -0.83}}, "end": {"iao_charges": {"H261": 0.37, "O211": -0.85, "O253": -0.93}}}, "ends_in_HSE06": {"start": [{"atom": "H261", "bonds_angstrom": {"O253": 0.971}}, {"atom": "O211", "bonds_angstrom": {"Zn47": 1.933, "In29": 2.045, "In26": 2.209}, "bond_angles_degrees": [90.1, 95.1, 116.8]}, {"atom": "O253", "bonds_angstrom": {"H261": 0.971, "Ga8": 1.91, "Zn56": 2.23, "In24": 2.349}, "bond_angles_degrees": [94.1, 105.8, 106.3, 107.5, 115.3, 124.2]}], "end": [{"atom": "H261", "bonds_angstrom": {"O211": 0.973}}, {"atom": "O211", "bonds_angstrom": {"H261": 0.973, "Zn47": 2.038, "In29": 2.118, "In26": 2.325}, "bond_angles_degrees": [91.8, 95.2, 102.3, 111.1, 120.9, 128.5]}, {"atom": "O253", "bonds_angstrom": {"Ga8": 1.8, "Zn56": 1.976, "In24": 2.116}, "bond_angles_degrees": [112.2, 116.8, 126.1]}]}, "near_atoms_in_HSE06_angstrom": {"start": {"H261": [0.39, 0.37, -0.3], "O253": [1.15, -0.17, -0.59], "O211": [-1.33, -0.42, 1.48], "Ga8": [1.15, -1.73, 0.52], "O77": [-1.24, 0.87, -2.14], "In29": [-1.03, 1.49, 2.14], "In24": [0.51, -0.17, -2.85], "O119": [-0.26, -2.88, 0.25], "O112": [1.68, -1.08, 2.18], "Zn47": [-2.98, -0.78, 0.54], "Zn56": [2.94, 1.14, -0.4], "O185": [-0.07, 2.77, 0.84], "O206": [-0.88, -1.77, -2.63], "Ga18": [-1.3, -2.95, -1.29], "O197": [0.7, 1.27, 3.44], "O68": [-2.91, -2.14, -0.87], "O235": [2.48, -2.96, 0.2], "O93": [1.66, 1.53, -3.27], "O122": [-3.83, 0.72, -0.45], "O260": [4.17, -0.35, 0.06], "In26": [-2.23, -1.14, 3.36], "O251": [-2.12, 1.02, 3.9], "O227": [-0.4, -1.3, 4.44], "O105": [-4.04, -1.3, 2.07], "O95": [-2.45, -3.26, 2.81]}, "top, those over 0.1 Å from the start": {"H261": [0.0, 0.0, 0.0], "O253": [0.99, -0.18, -0.53], "O211": [-1.04, -0.17, 0.88], "O77": [-1.32, 0.88, -2.22], "In24": [0.49, -0.16, -2.73], "Zn47": [-2.86, -0.74, 0.52], "Zn56": [2.8, 1.1, -0.39], "O185": [-0.08, 2.9, 0.93], "In26": [-2.28, -1.22, 3.53], "O251": [-2.12, 0.91, 3.77], "O105": [-3.88, -1.26, 2.08]}, "end, those over 0.1 Å from the start": {"H261": [-0.9, -1.1, 1.01], "O253": [1.39, -0.24, -0.74], "O211": [-1.49, -0.44, 1.43], "Ga8": [1.38, -1.68, 0.34], "In24": [0.58, -0.13, -2.69], "O119": [-0.25, -2.66, 0.32], "Zn47": [-3.28, -0.81, 0.52], "Zn56": [2.84, 1.07, -0.46], "O235": [2.6, -3.04, 0.2], "O93": [1.76, 1.57, -3.27], "O260": [4.27, -0.35, 0.16], "In26": [-2.29, -1.19, 3.48], "O251": [-2.12, 0.96, 3.81]}}, "run_times": ["r²SCAN relaxation in our DFT code (260 atoms): 120 s on 16 vCPUs (AMD EPYC).", "r²SCAN single point with a search for lower states in our DFT code, 4 runs (260 to 261 atoms): 162 to 217 s each on 32 vCPUs (AMD EPYC).", "sketches of the reaction's routes from a model of springs: 3 s on 2 vCPUs (AMD EPYC).", "searches for saddles and their ends with a learned potential, and not DFT (261 atoms): 12 s on one shared H100.", "r²SCAN single point in our DFT code, 2 runs (261 atoms): 63 to 66 s each on 16 vCPUs (AMD EPYC).", "r²SCAN relaxation of a reaction's end in our DFT code, 4 runs (261 atoms): 133 to 200 s each on 16 vCPUs (AMD EPYC).", "search of the reaction's routes with the learned potential PET-MAD (261 atoms): 291 s on 16 vCPUs (AMD EPYC).", "r²SCAN elastic band in our DFT code (261 atoms): 525 s on 32 vCPUs (AMD EPYC).", "HSE06 relaxation in our DFT code (260 atoms): 395 s on 32 vCPUs (AMD EPYC).", "HSE06 single point with a search for lower states in our DFT code, 3 runs (260 to 261 atoms): 63 to 70 s each on one H100.", "HSE06 relaxation of a reaction's end in our DFT code, 2 runs (261 atoms): 25 s each on one H200.", "HSE06 elastic band in our DFT code (261 atoms): 121 s on one H100.", "HSE06 single point with a search for lower states in our DFT code (261 atoms): 59 s on one H200.", "HISS single point with a search for lower states in our DFT code, 2 runs (261 atoms): 88 to 93 s each on one H100.", "HISS single point with a search for lower states in our DFT code, 2 runs (260 to 261 atoms): 81 to 98 s each on one H200.", "r²SCAN displacements of hydrogen in our DFT code, 3 runs (261 atoms): 220 to 231 s each on 16 vCPUs (AMD EPYC)."]}